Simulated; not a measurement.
{"formula": "ZnWN2", "space_group": "P6_3mc", "property": "vacancy", "of": {"defect": "W vacancy", "charge": 0}, "method": {"name": "r²SCAN supercell, relaxed in a fixed cell", "program": "dft", "known_error": "In 25 pure metals the vacancy's energy was 0.3 eV from the measured one on average and up to 1.1 eV off; no alloy or metallic compound was checked, and of magnetic compounds only two oxides, whose O vacancies were 0.3 and 0.9 eV too high."}, "notes": ["The values leave out spin–orbit coupling."], "caution": "The crystal's structure or ground state is in some doubt; see the notes after the results.", "values": {"formation_energy_with_its_atom_put_in_its_element_eV": null, "element_as": null, "change_of_net_moment_muB": null}, "structure": {"cell": {"a": 2.917, "c": 11.454}, "sites": [["Zn", "2b", "1/3", "2/3", 0], ["W", "2b", "1/3", "2/3", 0.23], ["N", "2b", "1/3", "2/3", 0.6132], ["N", "2b", "1/3", "2/3", 0.8362]], "relaxed_in": "r²SCAN", "starting_structure": "a guess, made by putting other elements into another crystal's structure, and relaxing or resizing it with learned potentials"}, "ground_state": {"method": "r²SCAN", "program": "dft", "energy_above_hull_meV_per_atom": 12, "magnetic_order": "none"}, "notes_on_the_results": {"notes": ["Its energy isn't settled. It seems to shift the Fermi level of so small a supercell, which can make its energy far too high. In a supercell of 96 atoms that repeats every 10.1 Å, the calculation gave 5.59 eV for the vacancy, against bcc W (space group Im-3m). A lone vacancy's energy in this crystal may be very different, so nothing here counts as a value. A learned potential (PET-OMat) gave DFT its first guess.", "The remaining notes are on the crystal's structure and ground state.", "The ground state's bands, in r²SCAN, touch or overlap only slightly, and that functional can close a real gap."]}, "run_times": {"this_property": ["The learned potential PET-OMat, relaxations of a supercell with a vacancy (95 atoms, 1 defect position): 67 s on 16 vCPUs (AMD EPYC).", "r²SCAN relaxation in a fixed cell, 3 runs (3×3×3 k-mesh): from 59 s (96 atoms, 5 steps) to 79 s (95 atoms, 7 steps) on 16 vCPUs (AMD EPYC), summing to 3.3 min.", "r²SCAN single point, 6 runs (95 atoms): from 40 s (3×3×3 k-mesh) to 2.7 min (180 k-points) on 16 vCPUs (AMD EPYC), summing to 8.6 min.", "r²SCAN single point, 2 runs (8 atoms): 9 s (324 k-points) and 24 s (2,160 k-points) on 4 vCPUs (AMD EPYC).", "Together these used 3.5 vCPU-hours.", "Its runs, timed or not, include those on the perfect crystal, but not any shared ones behind its element's energy."]}}